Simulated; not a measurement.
{"formula": "ZrNiRhIn", "space_group": "F-43m", "property": "magnetic ground state among collinear orders", "method": {"name": "r²SCAN", "program": "dft", "known_error": "On metals of V to Ni other than oxides and halides in our tests, it told rightly whether a magnet has a net moment or is an antiferromagnet in 82 of 96, made strong magnets' net moments 14% too large on average, and gave moments to 13 of 22 that have no magnetic order. Its competing phases and elements may have used any of our builds. Put on one zero, their energies agreed within 0.13 meV per atom in nine of ten, but about one magnetic run in fifty ended in another state."}, "notes": ["The moments are spins alone, and a site's is that within a sphere whose radius is about 0.4 of its atom's shortest bond.", "Plain r²SCAN's moments in the antiferromagnetic metals that we tested were about right where the measured ones are large, but 1 to 2 μB too high where those are about 2 μB or less. Plain r²SCAN also gives moments, small or large, to many metals that have no magnetic order."], "caution": "Some of these results are doubtful; see the notes after them.", "values": {"magnetic_order": "antiferromagnetic", "kind_of_order_is_decided_in_this_method": true, "net_moment_μB_per_formula_unit": 0.0, "site_moments_μB": {"Ni": [0.5, -0.5], "Rh": [0.04, -0.04]}, "list_of_orders": [{"order": "the ground state's order (spins opposed in half of the Ni–Ni pairs at 4.52 Å)", "energy_meV_per_magnetic_atom": -16.1}, {"order": "no moments", "energy_meV_per_magnetic_atom": 0}]}, "structure": {"cell": {"a": 6.391}, "sites": [["Zr", "4a", 0, 0, 0], ["Ni", "4c", 0.25, 0.25, 0.25], ["Rh", "4d", 0.75, 0.75, 0.75], ["In", "4b", 0.5, 0.5, 0.5]], "relaxed_in": "r²SCAN", "starting_structure": "a calculated one from the Open Quantum Materials Database"}, "ground_state": {"method": "r²SCAN", "program": "dft", "energy_above_hull_meV_per_atom": 46}, "notes_on_the_results": {"notes": ["By their coarse meshes of k-points, the list's energies can be several meV off.", "Spins are opposed in half of the Ni–Ni pairs at 4.52 Å and in all at 6.39 Å. The spins form alternating (111) layers, 3.7 Å apart.", "This is the lowest state found from nine collinear starts. The list's distances and energies, per Ni, are from rougher runs with fewer k-points, on the structure relaxed from parallel spins. With the full k-points, and relaxed only where that promised a gain, this state lies 15.6 meV per Ni below the state without moments. Relaxing this order promised next to no gain, so its structure is the one to which the parallel start relaxed."]}}